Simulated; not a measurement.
{"material": "AlN with Y on 33.3% of the cation sites, as a (0001) film at +3% biaxial strain", "wanted": "its permittivity, stiffness and piezoelectric constants", "series": ["AlN with 16 X on cation sites, in a cell of 48 formula units, as a film at +3% strain: the element X changes", "AlN with n Y on cation sites, in a cell of 48 formula units, as a film at +3% strain: the number n changes", "AlN with 16 Y on cation sites, in a cell of 48 formula units, as a film: the strain changes"], "method": "Plane-wave PAW DFT in our DFT code, at 0 K, in a neutral periodic cell of 48 formula units, Al32Y16N48, with a smooth cutoff centred at 570 eV (510 in HSE06). Structures were searched with the learned potential PET-MAD, and relaxed on the forces of r²SCAN+rVV10. The cations are in one fixed quasi-random arrangement. The film is a bulk cell with no surfaces, whose plane is held at this strain from the same composition's stress-free wurtzite phase (positive is tensile). Its height is free. Values in r²SCAN, PBEsol and LDA are each relaxed again in that functional, on its own lattice. Gaps are between the last filled and the first empty level on four k-points that include Γ, after a search for lower electronic states, and HSE06's are on the r²SCAN+rVV10 structures. Optical permittivities and Born charges are by perturbation theory, on k-points that our DFT code refines. The ions' harmonic response, the stiffness and the Berry phases are by finite differences on the k-point (¼, ¼, ¼).", "definitions": "Permittivities are relative and at fixed strain, stiffnesses are at fixed field, and piezoelectric constants are the proper ones. All are those of one domain, with no part from moving walls, hopping defects or a change of phase. Axis 3 is c, from a cation to the anion that it bonds along c, and the tensors are averaged about it. d33f = e33/C33 and e31f = e31 − e33·C13/C33 are a clamped film's, kt² = e33²/(e33² + ε₀·ε33·C33), and the sound speed is the longitudinal one at open circuit. Stiffnesses are the slopes of the stress in the strained state, and C13 is that of σ3. The effective polar frequency is that at which one vibration with all the Born charges' strength would give the ions' part of the permittivity. The shifts are means along axis 3, for a field or a strain along it, and linearity is tested only there. Coordinations are Hoppe's effective ones.", "known_errors": ["Mean errors of r²SCAN+rVV10 against measurements at room temperature, with marks that were set beforehand: undoped wurtzites' stiffness, 5% on 15 values (mark 10%); undoped wurtzites' piezoelectric constants, 17% on 6 values (mark 20%); undoped wurtzites' static permittivity, 8% on 5 values (mark 15%); AlScN's stiffness, 5% on 14 values (mark 10%) and 8% on 6 changes with doping (mark 50%); AlScN's piezoelectric constants e, 10% on 11 values (mark 20%) and 22% on 2 changes with doping (mark 50%); AlScN's piezoelectric constants d, 13% on 7 values (mark 30%); d33 in wurtzite alloys other than AlScN, 57% on 4 values (mark 30%), which misses; their gain in d33, 37% on 6 changes with doping (mark 50%); AlN alloys' coupling, 36% on 7 values (mark 30%) and 65% on 2 changes with doping (mark 50%), which misses; AlN alloys' sound speed, 6% on 5 values (mark 7%) and 20% on 3 changes with doping (mark 50%); AlN alloys' static permittivity, 19% on 8 values (mark 20%); wurtzites' optical permittivity, 12% on 11 values (mark 10%) and 37% on 5 changes with doping (mark 50%), which misses.", "For AlN and its alloys alone, the sizes were off by these amounts: static permittivity −35 to +15% (9 values); constants e −13 to +24% (14 values); constants d −22 to +28% (9 values); coupling −4 to +94% (7 values); stiffness −16 to +14% (19 values); optical permittivity −6 to −3% (3 values).", "Most alloys' measured values are films' or resonators', and laboratories differ by up to about half, so that error may not all be the method's. Strained films, GaN's piezoelectric constants and hosts other than AlN, GaN and ZnO weren't checked against measurements.", "Against denser k-meshes, in three alloys, the semilocal permittivities, stiffnesses and e33 moved by 0.2% at most, and the shears' e by under 2%.", "In 8 polar cells VASP, along our DFT code's patterns of shifts, differed on average by 12.6% in the ions' part of ε33, 1.2% in e33 and 0.3% in C33.", "In 12 nitride alloys, the standard deviation between two or three quasi-random arrangements was 0 to 8% in e33, 1 to 12% in d33f and 0 to 5% in ε33."], "phases": {"wurtzite": {"static_permittivity_33": {"r²SCAN+rVV10": 15.01, "r²SCAN": 15.14, "PBEsol": 16.25, "LDA": 15.77}, "static_permittivity_11": {"r²SCAN+rVV10": 11.14, "r²SCAN": 11.26, "PBEsol": 11.62, "LDA": 11.36}, "optical_permittivity_33": {"r²SCAN+rVV10": 5.3, "r²SCAN": 5.27, "PBEsol": 5.87, "LDA": 5.79}, "optical_permittivity_11": {"r²SCAN+rVV10": 5.22, "r²SCAN": 5.19, "PBEsol": 5.71, "LDA": 5.66}, "e33_C_per_m2": {"r²SCAN+rVV10": 2.51, "r²SCAN": 2.46, "PBEsol": 2.73, "LDA": 2.79}, "e31_C_per_m2": {"r²SCAN+rVV10": -0.6, "r²SCAN": -0.57, "PBEsol": -0.64, "LDA": -0.68}, "e15_C_per_m2": {"r²SCAN+rVV10": -0.21, "r²SCAN": -0.19, "PBEsol": -0.21, "LDA": -0.23}, "d33f_pm_per_V": {"r²SCAN+rVV10": 12.64, "r²SCAN": 12.45, "PBEsol": 15.28, "LDA": 14.75}, "e31f_C_per_m2": {"r²SCAN+rVV10": -2.0, "r²SCAN": -1.92, "PBEsol": -2.34, "LDA": -2.41}, "thickness_coupling_kt2_percent": {"r²SCAN+rVV10": 19.3, "r²SCAN": 18.6, "PBEsol": 22.5, "LDA": 22.8}, "C33_GPa": {"r²SCAN+rVV10": 199, "r²SCAN": 198, "PBEsol": 179, "LDA": 189}, "C11_GPa": {"r²SCAN+rVV10": 231, "r²SCAN": 229, "PBEsol": 223, "LDA": 234}, "C12_GPa": {"r²SCAN+rVV10": 112, "r²SCAN": 108, "PBEsol": 111, "LDA": 119}, "C13_GPa": {"r²SCAN+rVV10": 111, "r²SCAN": 109, "PBEsol": 111, "LDA": 117}, "C44_GPa": {"r²SCAN+rVV10": 94, "r²SCAN": 94, "PBEsol": 90, "LDA": 94}, "sound_speed_along_c_km_per_s": {"r²SCAN+rVV10": 7.87, "r²SCAN": 7.84, "PBEsol": 7.6, "LDA": 7.74}, "gap_eV": {"r²SCAN+rVV10": 2.91, "r²SCAN": 2.95, "PBEsol": 2.43, "LDA": 2.4, "HSE06": 3.67}, "lattice_constants_A": {"r²SCAN+rVV10": [3.446, 5.005], "r²SCAN": [3.451, 5.02], "PBEsol": [3.451, 4.974], "LDA": [3.424, 4.93]}, "what_explains_them_in_r²SCAN+rVV10": {"c_over_a": 1.452, "mean_u": 0.408, "least_and_most_buckling_of_a_column_A": [0.12, 0.64], "volume_per_cation_site_A3": 25.74, "density_g_per_cm3": 3.976, "by_element": {"Al": {"coordination": 3.9, "bond_A": 1.944, "bader_charge_e": 2.47, "born_charge_11_33_e": [2.64, 2.76], "shift_against_N_pm_per_MV_per_cm": 0.38, "shift_against_N_pm_per_percent_of_strain": 1.3}, "Y": {"coordination": 4.3, "bond_A": 2.263, "bader_charge_e": 1.98, "born_charge_11_33_e": [3.13, 3.46], "shift_against_N_pm_per_MV_per_cm": 0.57, "shift_against_N_pm_per_percent_of_strain": 1.9}, "N": {"coordination": 3.4, "bond_A": 1.994, "bader_charge_e": -2.31, "born_charge_11_33_e": [-2.8, -2.99]}}, "mean_stress_in_the_plane_GPa": 7.3, "effective_polar_frequency_11_33_per_cm": [499, 415], "ions'_part_of_the_permittivity_33": {"linear": 9.71, "between fields of ±1 MV/cm": 9.7}, "with_the_ions_clamped": {"e33_C_per_m2": -0.34, "C33_GPa": 331}, "ions'_part_of_e33_C_per_m2": {"linear": 2.85, "between strains of ±0.5%": 2.85}}}}, "changes": {"from": "AlN with Y on 33.3% of the cation sites, as a (0001) film at 0% biaxial strain", "the wurtzite phase's static permittivity along c": {"r²SCAN+rVV10": 1.22, "r²SCAN": 1.25, "PBEsol": 1.67, "LDA": 1.55, "methods_agree_on_the_sign": "yes"}, "the wurtzite phase's e33, in C/m²": {"r²SCAN+rVV10": 0.41, "r²SCAN": 0.42, "PBEsol": 0.5, "LDA": 0.48, "methods_agree_on_the_sign": "yes"}, "the wurtzite phase's d33 with its plane clamped, in pm/V": {"r²SCAN+rVV10": 3.39, "r²SCAN": 3.44, "PBEsol": 4.53, "LDA": 4.13, "methods_agree_on_the_sign": "yes"}, "the wurtzite phase's thickness coupling kt², in %": {"r²SCAN+rVV10": 5.6, "r²SCAN": 5.6, "PBEsol": 6.8, "LDA": 6.5, "methods_agree_on_the_sign": "yes"}, "the wurtzite phase's C33, in GPa": {"r²SCAN+rVV10": -28, "r²SCAN": -29, "PBEsol": -29, "LDA": -29, "methods_agree_on_the_sign": "yes"}}, "r²SCAN+rVV10_structure_of_the_wurtzite_phase": {"cell_A": [[10.338, 0.0, 0.0], [0.0, 11.938, 0.0], [0.0, 0.0, 10.011]], "fractional_positions": {"Al": "0.9984 0.0169 0.0011; 0.1657 0.2398 0.0025; 0.9954 0.1565 0.2523; 0.9922 0.0132 0.5063; 0.1402 0.2572 0.5040; 0.9918 0.1732 0.7544; 0.1597 0.4104 0.7543; 0.9874 0.6754 0.2654; 0.1464 0.9285 0.2611; 0.9846 0.4933 0.5169; 0.9902 0.6730 0.7431; 0.1544 0.9252 0.7549; 0.3287 0.1681 0.2703; 0.5108 0.4057 0.2691; 0.5185 0.2464 0.4901; 0.3435 0.4940 0.0106; 0.5061 0.7436 0.9984; 0.5218 0.9191 0.2648; 0.5226 0.7500 0.5109; 0.5122 0.9056 0.7464; 0.8310 0.2434 0.9961; 0.6777 0.1547 0.2673; 0.6804 0.9955 0.5082; 0.8334 0.2475 0.5100; 0.6771 0.1637 0.7426; 0.8277 0.4102 0.7494; 0.6534 0.4948 0.9983; 0.8412 0.9222 0.2667; 0.6832 0.5022 0.5118; 0.8269 0.7498 0.5136; 0.6754 0.6660 0.7523; 0.8444 0.9278 0.7426", "Y": "0.1551 0.4084 0.2284; 0.9904 0.4966 0.9712; 0.1536 0.7594 0.9975; 0.1498 0.7598 0.4907; 0.3373 0.9963 0.9999; 0.5045 0.2559 0.0115; 0.3410 0.9951 0.4827; 0.3261 0.1669 0.7256; 0.5090 0.4145 0.7306; 0.3421 0.6765 0.2382; 0.3268 0.4895 0.4804; 0.3357 0.6708 0.7425; 0.6742 0.0014 0.9909; 0.8293 0.4070 0.2460; 0.8277 0.7631 0.9846; 0.6752 0.6660 0.2440", "N": "0.9940 0.0035 0.1965; 0.1627 0.2197 0.1953; 0.9887 0.1696 0.4452; 0.1279 0.4099 0.4509; 0.0010 0.0139 0.6946; 0.1342 0.2606 0.6939; 0.9985 0.1762 0.9463; 0.1852 0.4036 0.9636; 0.9876 0.5296 0.1930; 0.1456 0.7664 0.2344; 0.9703 0.6528 0.4612; 0.1397 0.9409 0.4453; 0.9949 0.4970 0.7157; 0.1435 0.7649 0.7191; 0.9914 0.6700 0.9264; 0.1455 0.9392 0.9438; 0.3434 0.0024 0.2377; 0.5054 0.2406 0.2416; 0.3235 0.1922 0.4634; 0.5310 0.4098 0.4627; 0.3353 0.9735 0.7135; 0.5244 0.2330 0.6825; 0.3223 0.1745 0.9483; 0.4953 0.4312 0.9499; 0.3532 0.4818 0.2191; 0.5129 0.7767 0.1855; 0.3547 0.6823 0.4726; 0.5362 0.9040 0.4530; 0.3085 0.4872 0.7004; 0.5303 0.7517 0.6973; 0.3442 0.6562 0.9836; 0.5087 0.8901 0.9317; 0.6762 0.9999 0.2197; 0.8329 0.2227 0.1889; 0.6797 0.1591 0.4560; 0.8307 0.4104 0.4716; 0.6750 0.9991 0.7021; 0.8335 0.2486 0.6987; 0.6806 0.1753 0.9304; 0.8034 0.4013 0.9469; 0.6463 0.4835 0.1888; 0.8512 0.7710 0.2106; 0.6741 0.6629 0.4658; 0.8405 0.9180 0.4612; 0.6932 0.5126 0.6988; 0.8319 0.7578 0.7072; 0.6523 0.6515 0.9493; 0.8596 0.9387 0.9286"}}, "run_times": ["one phase's search with PET-MAD, and its r²SCAN+rVV10 relaxations in our DFT code (96 atoms): 172 s on 4 vCPUs (AMD EPYC).", "one phase's search with PET-MAD, and its r²SCAN+rVV10 relaxations in our DFT code (96 atoms): 146 s on 8 vCPUs (AMD EPYC).", "one phase's r²SCAN+rVV10 relaxations in our DFT code as a clamped film, with starts and steps from PET-MAD (96 atoms): 90 s on 8 vCPUs (AMD EPYC).", "r²SCAN+rVV10 relaxations and responses to fields and strains, for 1 phase, in our DFT code (96 atoms): 1,460 s on 16 vCPUs (AMD EPYC 9755).", "the phases relaxed again in r²SCAN, in our DFT code, with steps from PET-MAD (96 atoms): 50 s on 8 vCPUs (AMD EPYC).", "r²SCAN relaxations and responses to fields and strains, for 1 phase, in our DFT code (96 atoms): 977 s on 16 vCPUs (AMD EPYC 9755).", "the phases relaxed again in PBEsol, in our DFT code, with steps from PET-MAD (96 atoms): 78 s on 8 vCPUs (AMD EPYC).", "PBEsol relaxations and responses to fields and strains, for 1 phase, in our DFT code (96 atoms): 723 s on 16 vCPUs (Intel Xeon).", "the phases relaxed again in LDA, in our DFT code, with steps from PET-MAD (96 atoms): 80 s on 8 vCPUs (AMD EPYC).", "LDA relaxations and responses to fields and strains, for 1 phase, in our DFT code (96 atoms): 646 s on 16 vCPUs (AMD EPYC 9755).", "HSE06 single points in our DFT code, with a search for lower electronic states (96 atoms): 276 s on 16 vCPUs (AMD EPYC 9755)."]}